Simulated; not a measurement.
{"property": "core-level binding energies and their shifts (XPS)", "surface": "bare Si(100), with buckled dimers (p(2×2))", "species": "TaCl5 (tantalum pentachloride), after a reaction on the surface. It is split into Cl4Ta (bonded to the surface's Si) and Cl (bonded to the surface's Si). Within the adsorbate 1 Ta–Cl bond opened.", "structure_from": "r²SCAN+rVV10 in our DFT code relaxed it, after a search with a learned potential. That search was for the whole adsorbate and met this product on the way, so other products may lie lower, and the barrier to it wasn't calculated. In that functional it lies at -2.43 eV from the clean slab and the free adsorbate.", "series": ["Core levels of the products of the adsorption of compounds of Ta on bare Si(100), with buckled dimers (p(2×2)), changing the ligands", "Core levels of the products of the adsorption of the compounds MCl5 on bare Si(100), with buckled dimers (p(2×2)), changing the central atom M", "Core levels of the products of the adsorption of TaCl5 on the bare (100) faces of group IV, changing the crystal", "Core levels of the products of the adsorption of TaCl5 on Si(100), changing how the surface is ended"], "slab": "The slab was cut from the bulk crystal, with 7 atomic layers and an H-capped back. The lowest 2 layers and their H are held. Here its cell has 56 Si, 16 H, Ta and 5 Cl in all, on 1.18 nm², which makes 0.85 of the added species per nm². The p(2×2) buckling stands in for the real face's closely related c(4×2).", "definition": "A binding energy is the energy that takes one electron out of that atom's core shell, with the other electrons relaxed and the nuclei held, as in the main line of an X-ray photoelectron spectrum (XPS). It counts from the clean face's vacuum level, with the substrate's own lines held where they are on the clean face, as spectra are aligned in practice. A measured spectrum counts from the sample's Fermi level, and so lies several eV lower, so it's the distances between the lines here, the substrate's included, that compare with one. A shift is this line less the other, so that a positive one is a higher binding energy. Its initial-state part is the change in the depth of the shell's Kohn–Sham level without a hole, and its final-state part is the rest, which is negative where the hole is better screened. Satellites, multiplets and vibrations are left out.", "method": "Plane-wave PAW DFT in VASP 6.6.1, in r²SCAN, HSE06 and PBEsol, all on that one structure, with a cutoff of 450 eV, real-space projectors, Gaussian smearing of 0.05 eV, a shifted 2×2 mesh, and the Coulomb kernel cut off across the vacuum. The PAW files are Si_GW, H, Ta_pv and Cl_GW. Each energy is the difference of two self-consistent total energies, with and without the hole (ΔSCF). The hole is spherical and has no spin, and the rest of the core is frozen. The runs have no spin. The electron leaves the slab. Our own classical correction turns the thin slab, with a hole in every cell, into a thick solid with one hole. It treats the hole as a charge in a layered dielectric (after Komsa and Pasquarello, Phys. Rev. Lett. 110, 095505, 2013), whose permittivity is the slab's own answer to a field in r²SCAN. With a hole the bands' fillings are held, with few or no empty bands, so VASP's warnings of too few bands and of their order are expected. The energy is minimised until a step gains under 3 meV, or for at most 16 steps (twice, if those still gain over 30), in PBEsol from the ground state's orbitals, and then in each other functional from the last one's. That aims at the state which grows out of the ground state, though where the hole pulls an empty level down, electrons can drift into it. HSE06 took one point of that mesh, plus r²SCAN's change from there to the whole mesh. Charges are Bader's, from critic2, and count the hole's own. They're only a rough guide to a shift, since a hole makes its atom's basin swell, and the border between two atoms of one element moves easily. So a species' gain of Bader electrons overstates what the hole draws from the slab, most of all where its atom is bonded to the surface. A bond here is a distance within about 0.4 Å of the sum of two covalent radii.", "scale": "The calculation gives only differences, so each functional is made to match one measured line of each element, which no shift depends on: Ta 4f7/2 at 21.6 eV from the Fermi level in tantalum (as given by the X-Ray Data Booklet), with HSE06 made to match r²SCAN on TaCl5 gas instead; Cl 2p3/2 at 207.39 eV in HCl gas (as given by Beach, 1985); Si 2p3/2 at 107.1 eV in SiH4 gas (our estimate from the 107.3 eV that Ozaki et al., 2016 give for Si 2p, which we take for the doublet's centre). ", "known_errors": "Our lab check was on bare and ended faces of Si, Ge, diamond and SiC, small organic molecules on Si and Ge, and bare III–V faces. r²SCAN missed 31 measured shifts between two lines of one element in one sample by 0.12 eV on average, or 25% of their mean size (HSE06 by 0.12 eV and PBEsol by 0.14 eV), and by 0.6 at most, and had the right sign in 24 of the 25 of 0.2 eV or more. It missed 6 distances between lines of unlike elements by 0.17 eV on average, or 0.06% (HSE06 by 0.16 eV and PBEsol by 0.24 eV), and by 0.3 at most. In a change of those from one species or surface to another it missed by 0.23 eV, or 25% of the changes' mean size. That met our own marks. It had no case like this one, with such a species on this sort of substrate, so these values' errors may be larger. A transition metal's own line in a compound is less sure: r²SCAN missed 6 measured shifts of Ti, Cr, Fe and Co between gases by 0.45 eV on average, or 18% (HSE06 by 0.30 eV). The scale of Ta is set in a metallic crystal, and carries over to other materials less well. On such scales r²SCAN's binding energies of gases were off from measurements by -0.1 to +0.1 eV for Sn, -1.2 to -0.3 eV for Ti, -1.1 to -0.3 eV for Cr, +0.3 to +0.4 eV for Fe and +0.2 to +0.9 eV for Co (at most 0.3%), and no other element was tested. A distance between such a line and another element's has that error too, and shifts between like compounds should be surer. On the molecules by which we chose the PAW files, r²SCAN's shifts differed on average from those of all-electron PySCF, whose whole core relaxes, by 0.19 eV for Ta (6%; 3 molecules; 0.07 eV in the final-state part alone), 0.09 eV for Cl (3%; 7 molecules; 0.03 eV in the final-state part alone) and 0.18 eV for Si (7%; 6 molecules; 0.11 eV in the final-state part alone). In tests on a few insulators and semiconductors, a line moved by 0.03 eV on average and 0.16 at most with the holes twice as far apart, at the same coverage (21 holes, in PBEsol); by 0.03 eV on average and 0.10 at most with a thicker slab (9 holes, in PBEsol); by 0.01 eV on average and 0.08 at most with a finer k-mesh (15 holes, in PBEsol); by 0.03 eV on average and 0.13 at most with a cutoff of 600 eV and exact projectors (9 holes, in r²SCAN). No shift of a surface species from a free molecule was checked against measurements, and such a one also has the error of the face's vacuum level. The lines are for this coverage, and include the field of the species in the other cells. In three PBEsol tests outside metals, a quarter of the coverage moved a line by 0.14 to 0.37 eV, or 14 to 27% of the species' change to the vacuum level. A line also depends on its structure: bonds 0.02 Å shorter moved one molecule's Hf 4f by 0.22 eV.", "substrate": {"about": "Its own lines are of a hole on one atom near the clean slab's middle, which is only 4 Å under its outermost atoms, moved by their initial-state shifts to the mean of that element's atoms there.", "binding_energy_eV": {"Si 2p3/2": {"r²SCAN": 104.24, "HSE06": 104.29, "PBEsol": 104.34}}, "standard_deviation_of_those_atoms'_levels_in_r²SCAN_eV": {"Si": 0.17}, "electronic_permittivity_in_the_slab's_middle_in_r²SCAN": 13.4, "change_of_the_vacuum_level_from_the_clean_face's_in_r²SCAN_eV": -0.04}, "lines": [{"line": "Ta 4f7/2", "atom": "Ta1", "which_is": "Ta in Cl4Ta, bonded to 4 Cl, and to Si of the surface", "atoms_like_it_with_itself": 1, "bond_lengths_ang": {"Cl": [2.26, 2.28, 2.3, 2.62], "surface Si": [2.49]}, "height_over_the_clean_face's_outermost_heavy_atom_ang": 1.7, "doubt": "Its energy was slow to settle, probably as electrons drifted into a level that the hole pulls down. So every functional's value may include some or all of that transfer, and a measured line may be split, or lie higher. ", "binding_energy_eV": {"r²SCAN": 30.19, "HSE06": 30.23, "PBEsol": 29.66}, "shifts": [{"from": "free TaCl5's Ta bonded to 5 Cl", "eV": {"r²SCAN": -3.66, "HSE06": -3.62, "PBEsol": -3.59}, "initial-state_part_in_r²SCAN_eV": -0.8, "final-state_part_in_r²SCAN_eV": -2.86}], "in_r²SCAN": {"bader_charge_without_and_with_the_hole_e": [1.88, 1.38], "species'_gain_of_bader_electrons_with_the_hole": 0.99, "correction_for_the_hole's_images_already_included_eV": 2.4}}, {"line": "Cl 2p3/2", "atom": "Cl2", "which_is": "Cl, bonded to Si of the surface", "atoms_like_it_with_itself": 1, "bond_lengths_ang": {"surface Si": [2.08]}, "height_over_the_clean_face's_outermost_heavy_atom_ang": 1.5, "binding_energy_eV": {"r²SCAN": 203.98, "HSE06": 203.94, "PBEsol": 203.91}, "shifts": [{"from": "free TaCl5's Cl bonded to Ta (the mean of 5 such atoms, at 205.97 eV in r²SCAN, which lie from 205.54 to 206.26)", "eV": {"r²SCAN": -1.98, "HSE06": -2.07, "PBEsol": -2.06}, "initial-state_part_in_r²SCAN_eV": -0.4, "final-state_part_in_r²SCAN_eV": -1.58}], "in_r²SCAN": {"bader_charge_without_and_with_the_hole_e": [-0.75, -0.04], "species'_gain_of_bader_electrons_with_the_hole": 0.18, "correction_for_the_hole's_images_already_included_eV": 2.57}}, {"line": "Cl 2p3/2", "atom": "Cl3", "which_is": "Cl in Cl4Ta, bonded to Ta, and to Si of the surface", "atoms_like_it_with_itself": 1, "bond_lengths_ang": {"Ta": [2.62], "surface Si": [2.23]}, "height_over_the_clean_face's_outermost_heavy_atom_ang": 1.5, "binding_energy_eV": {"r²SCAN": 204.65, "HSE06": 204.65, "PBEsol": 204.54}, "shifts": [{"from": "free TaCl5's Cl bonded to Ta (the mean of 5 such atoms, at 205.97 eV in r²SCAN, which lie from 205.54 to 206.26)", "eV": {"r²SCAN": -1.32, "HSE06": -1.35, "PBEsol": -1.42}, "initial-state_part_in_r²SCAN_eV": 0.58, "final-state_part_in_r²SCAN_eV": -1.9}], "in_r²SCAN": {"bader_charge_without_and_with_the_hole_e": [-0.71, -0.06], "species'_gain_of_bader_electrons_with_the_hole": 0.31, "correction_for_the_hole's_images_already_included_eV": 2.56}}, {"line": "Cl 2p3/2", "atom": "Cl4", "which_is": "Cl in Cl4Ta, bonded to Ta", "atoms_like_it_with_itself": 3, "bond_lengths_ang": {"Ta": [2.3]}, "height_over_the_clean_face's_outermost_heavy_atom_ang": 1.3, "doubt": "Its energy was slow to settle, probably as electrons drifted into a level that the hole pulls down. So every functional's value may include some or all of that transfer, and a measured line may be split, or lie higher. ", "binding_energy_eV": {"r²SCAN": 204.14, "HSE06": 204.22, "PBEsol": 204.04}, "shifts": [{"from": "free TaCl5's Cl bonded to Ta (the mean of 5 such atoms, at 205.97 eV in r²SCAN, which lie from 205.54 to 206.26)", "eV": {"r²SCAN": -1.83, "HSE06": -1.79, "PBEsol": -1.92}, "initial-state_part_in_r²SCAN_eV": 0.14, "final-state_part_in_r²SCAN_eV": -1.97}], "in_r²SCAN": {"bader_charge_without_and_with_the_hole_e": [-0.56, 0.03], "species'_gain_of_bader_electrons_with_the_hole": 0.4, "range_of_the_like_atoms'_initial-state_shifts_from_this_one_eV": [-0.09, 0.1], "correction_for_the_hole's_images_already_included_eV": 2.57}}, {"line": "Si 2p3/2", "atom": "Si5", "which_is": "surface Si bonded to 3 Si, and to Cl of the species", "atoms_like_it_with_itself": 2, "bond_lengths_ang": {"Si": [2.35, 2.35, 2.44], "species Cl": [2.08]}, "height_over_the_clean_face's_outermost_heavy_atom_ang": -0.4, "binding_energy_eV": {"r²SCAN": 105.11, "HSE06": 105.2, "PBEsol": 105.11}, "shifts": [{"from": "the substrate's own line", "eV": {"r²SCAN": 0.87, "HSE06": 0.9, "PBEsol": 0.77}, "initial-state_part_in_r²SCAN_eV": 0.73, "final-state_part_in_r²SCAN_eV": 0.14}], "in_r²SCAN": {"bader_charge_without_and_with_the_hole_e": [0.55, -0.48], "range_of_the_like_atoms'_initial-state_shifts_from_this_one_eV": [0.0, 0.12], "correction_for_the_hole's_images_already_included_eV": 2.42}}, {"line": "Si 2p3/2", "atom": "Si6", "which_is": "surface Si bonded to 3 Si, and to Ta of the species", "atoms_like_it_with_itself": 1, "bond_lengths_ang": {"Si": [2.36, 2.41, 2.44], "species Ta": [2.49]}, "height_over_the_clean_face's_outermost_heavy_atom_ang": -0.3, "binding_energy_eV": {"r²SCAN": 104.38, "HSE06": 104.51, "PBEsol": 104.42}, "shifts": [{"from": "the substrate's own line", "eV": {"r²SCAN": 0.13, "HSE06": 0.22, "PBEsol": 0.08}, "initial-state_part_in_r²SCAN_eV": 0.18, "final-state_part_in_r²SCAN_eV": -0.05}], "in_r²SCAN": {"bader_charge_without_and_with_the_hole_e": [-0.12, -1.24], "correction_for_the_hole's_images_already_included_eV": 2.43}}], "agreement_of_the_functionals": {"shifts_whose_sign_they_agree_on": 5, "shifts_whose_sign_they_disagree_on": 0, "other_shifts_within_0.1_eV_of_zero_in_one_or_more": 1, "their_mean_span": "0.11 eV, or 7% of the shifts' mean size"}, "clean_face's_top_atoms'_binding_energies_in_r²SCAN_eV": ["Si bonded to 3 Si, 0.0 Å deep: 103.74", "Si bonded to 4 Si, 1.5 Å deep: 104.27", "Si bonded to 3 Si, 0.7 Å deep: 104.46"], "structure": {"about": "In Å, with z along the outward normal. The atoms with lines are numbered, and the rest of the species and the slab's nearest atoms follow.", "cell_ang": [[10.872, 0.0, 0.0], [0.0, 10.872, 0.0], [0.0, 0.0, 23.0]], "atoms": ["Ta1 0.00 0.00 0.00", "Cl2 -2.09 3.94 -0.19", "Cl3 -1.62 -2.06 -0.19", "Cl4 1.60 -1.62 -0.33", "Si5 -1.54 3.19 -2.05", "Si6 0.20 1.49 -1.99", "Cl 1.40 1.17 1.33", "Cl -1.84 0.85 1.03", "Si -2.56 -1.28 -2.06", "Si -0.41 4.90 -3.19", "Si -3.30 2.04 -3.10", "Si 2.08 2.25 -3.17", "Si -0.65 -0.43 -3.16", "Si 2.18 -3.39 -3.14", "Si 0.78 3.55 -4.68", "Si -1.96 0.88 -4.63", "Si 4.24 -2.57 -2.41", "Si -4.22 0.43 -1.58"]}, "run_times": ["the ground state of a slab in VASP, in PBEsol and then r²SCAN, with its answer to a field (78 atoms): 386 s on 16 vCPUs (AMD EPYC).", "the ground state of a slab in VASP, in PBEsol and then r²SCAN and then HSE06 (78 atoms): 356 s on 16 vCPUs (AMD EPYC).", "a core hole of a slab in VASP, in PBEsol and then r²SCAN, 6 runs (78 atoms): 172 to 350 s each on 16 vCPUs (AMD EPYC, Intel Xeon).", "a core hole of a slab in VASP, in PBEsol and then r²SCAN and then HSE06, 6 runs (78 atoms): 266 to 525 s each on 16 vCPUs (AMD EPYC, Intel Xeon)."]}